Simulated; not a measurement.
{"formula": "Bi6MoO12", "space_group": "R-3", "property": "infrared spectrum", "method": {"name": "r²SCAN, from the harmonic vibrations at Γ and the Born charges", "program": "dft", "known_error": "In our tests of r²SCAN on 200 measured infrared and Raman lines of 41 crystals, half of the frequencies were within 1.6% and nine in ten within 7%, soft ones worst, but no intensity was compared with a measurement."}, "notes": ["By symmetry, the optical modes are 9Ag + 9Eg, seen in Raman spectra alone; and 9Au + 9Eu, seen in infrared spectra alone.", "Only a few kinds of bond are examined in naming a mode's motion, so it may also stretch others.", "The lines are at their harmonic, transverse frequencies. Stability away from Γ wasn't calculated. Intensities are areas, averaged over directions and for a mole of the formula as it's written. A relative one has the largest as 100, and is null where symmetry forbids the line. Brackets give the direction of the field that is absorbed. Only the main shares of the kinetic energy are given.", "The values leave out spin–orbit coupling.", "The remaining notes are on the crystal's structure and ground state.", "With spin–orbit coupling a gap in r²SCAN is usually too narrow, so it needn't be nearer the real one than the gap without."], "caution": "Some of these results are doubtful; see the notes after them.", "values": {"infrared_active_lines": 18, "strongest_line_cm-1": 569, "its_intensity_km_per_mol": 6018, "total_intensity_km_per_mol": 31193, "highest_polar_longitudinal_frequency_cm-1": 682, "lines": [{"frequency_cm-1": 57, "symmetry": "Eu (⊥ c)", "relative_intensity": 10, "raman_active": false, "kinetic_energy": "Bi 87%"}, {"frequency_cm-1": 69, "symmetry": "Ag", "relative_intensity": null, "raman_active": true, "kinetic_energy": "Bi 96%"}, {"frequency_cm-1": 70, "symmetry": "Eg", "relative_intensity": null, "raman_active": true, "kinetic_energy": "Bi 94%"}, {"frequency_cm-1": 75, "symmetry": "Au (∥ c)", "relative_intensity": 11, "raman_active": false, "kinetic_energy": "Bi 88%"}, {"frequency_cm-1": 94, "symmetry": "Eg", "relative_intensity": null, "raman_active": true, "kinetic_energy": "Bi 95%"}, {"frequency_cm-1": 95, "symmetry": "Ag", "relative_intensity": null, "raman_active": true, "kinetic_energy": "Bi 96%"}, {"frequency_cm-1": 95, "symmetry": "Eu (⊥ c)", "relative_intensity": 29, "raman_active": false, "kinetic_energy": "O 62%, Mo 20%, Bi 19%", "motion": "shifts MoO₆ groups"}, {"frequency_cm-1": 101, "symmetry": "Au (∥ c)", "relative_intensity": 82, "raman_active": false, "kinetic_energy": "O 79%, Bi 21%", "motion": "stretches Bi–O"}, {"frequency_cm-1": 127, "symmetry": "Eu (⊥ c)", "relative_intensity": 5, "raman_active": false, "kinetic_energy": "Bi 86%"}, {"frequency_cm-1": 136, "symmetry": "Eg", "relative_intensity": null, "raman_active": true, "kinetic_energy": "Bi 82%, O 18%"}, {"frequency_cm-1": 144, "symmetry": "Ag", "relative_intensity": null, "raman_active": true, "kinetic_energy": "Bi 78%, O 22%"}, {"frequency_cm-1": 144, "symmetry": "Au (∥ c)", "relative_intensity": 2, "raman_active": false, "kinetic_energy": "Bi 85%"}, {"frequency_cm-1": 160, "symmetry": "Ag", "relative_intensity": null, "raman_active": true, "kinetic_energy": "O 78%, Bi 22%", "motion": "turns MoO₆ groups"}, {"frequency_cm-1": 187, "symmetry": "Au (∥ c)", "relative_intensity": 2, "raman_active": false, "kinetic_energy": "O 93%", "motion": "bends MoO₆ groups"}, {"frequency_cm-1": 195, "symmetry": "Eg", "relative_intensity": null, "raman_active": true, "kinetic_energy": "O 94%", "motion": "stretches Bi–O"}, {"frequency_cm-1": 223, "symmetry": "Eg", "relative_intensity": null, "raman_active": true, "kinetic_energy": "O 91%", "motion": "turns MoO₆ groups"}, {"frequency_cm-1": 226, "symmetry": "Au (∥ c)", "relative_intensity": 18, "raman_active": false, "kinetic_energy": "O 56%, Mo 33%", "motion": "shifts MoO₆ groups"}, {"frequency_cm-1": 230, "symmetry": "Eu (⊥ c)", "relative_intensity": 55, "raman_active": false, "kinetic_energy": "O 91%"}, {"frequency_cm-1": 252, "symmetry": "Eu (⊥ c)", "relative_intensity": 9, "raman_active": false, "kinetic_energy": "O 91%"}, {"frequency_cm-1": 267, "symmetry": "Au (∥ c)", "relative_intensity": 24, "raman_active": false, "kinetic_energy": "O 53%, Mo 40%"}, {"frequency_cm-1": 274, "symmetry": "Eg", "relative_intensity": null, "raman_active": true, "kinetic_energy": "O 89%", "motion": "stretches Bi–O"}, {"frequency_cm-1": 290, "symmetry": "Eu (⊥ c)", "relative_intensity": 56, "raman_active": false, "kinetic_energy": "O 71%, Mo 26%"}, {"frequency_cm-1": 308, "symmetry": "Ag", "relative_intensity": null, "raman_active": true, "kinetic_energy": "O 96%", "motion": "stretches Bi–O"}, {"frequency_cm-1": 318, "symmetry": "Eu (⊥ c)", "relative_intensity": 51, "raman_active": false, "kinetic_energy": "O 56%, Mo 39%"}, {"frequency_cm-1": 345, "symmetry": "Ag", "relative_intensity": null, "raman_active": true, "kinetic_energy": "O 99%"}, {"frequency_cm-1": 369, "symmetry": "Eg", "relative_intensity": null, "raman_active": true, "kinetic_energy": "O 99%", "motion": "bends MoO₆ groups"}, {"frequency_cm-1": 385, "symmetry": "Au (∥ c)", "relative_intensity": 3, "raman_active": false, "kinetic_energy": "O 97%", "motion": "bends MoO₆ groups"}, {"frequency_cm-1": 397, "symmetry": "Ag", "relative_intensity": null, "raman_active": true, "kinetic_energy": "O 100%", "motion": "bends MoO₆ groups"}, {"frequency_cm-1": 477, "symmetry": "Eu (⊥ c)", "relative_intensity": 7, "raman_active": false, "kinetic_energy": "O 99%", "motion": "stretches Bi–O"}, {"frequency_cm-1": 478, "symmetry": "Au (∥ c)", "relative_intensity": 12, "raman_active": false, "kinetic_energy": "O 97%", "motion": "stretches Bi–O"}, {"frequency_cm-1": 484, "symmetry": "Ag", "relative_intensity": null, "raman_active": true, "kinetic_energy": "O 98%", "motion": "stretches Bi–O"}, {"frequency_cm-1": 497, "symmetry": "Eg", "relative_intensity": null, "raman_active": true, "kinetic_energy": "O 100%", "motion": "stretches Mo–O antisymmetrically"}, {"frequency_cm-1": 516, "symmetry": "Au (∥ c)", "relative_intensity": 44, "raman_active": false, "kinetic_energy": "O 92%", "motion": "stretches Mo–O antisymmetrically"}, {"frequency_cm-1": 569, "symmetry": "Eu (⊥ c)", "relative_intensity": 100, "raman_active": false, "kinetic_energy": "O 97%", "motion": "stretches Bi–O"}, {"frequency_cm-1": 601, "symmetry": "Eg", "relative_intensity": null, "raman_active": true, "kinetic_energy": "O 98%", "motion": "stretches Bi–O"}, {"frequency_cm-1": 771, "symmetry": "Ag", "relative_intensity": null, "raman_active": true, "kinetic_energy": "O 100%", "motion": "stretches Mo–O symmetrically"}]}, "structure": {"cell": {"a": 10.407, "c": 9.354}, "sites": [["Bi", "18f", 0.0472, 0.2387, 0.6599], ["Mo", "3a", 0, 0, 0], ["O", "18f", 0.0412, 0.1694, 0.8837], ["O", "18f", 0.0397, 0.2001, 0.3861]], "relaxed_in": "r²SCAN", "starting_structure": "a calculated one from the Alexandria database"}, "ground_state": {"method": "r²SCAN", "program": "dft", "energy_above_hull_meV_per_atom": 31, "magnetic_order": "none"}, "notes_on_the_results": {"notes": ["The second strongest line, at 101 cm⁻¹, is 82% as strong as the strongest, so a small error could make them change places.", "The Born charges, as means over directions and each element's atoms, are 4.55 for Bi, 9.86 for Mo and −3.10 for O. A line's dipole needn't follow from the mean Born charges, since their principal values run from −6.24 to −1.56 for O.", "The remaining notes are on the crystal's structure and ground state.", "Without spin–orbit coupling, a wide gap in r²SCAN of an oxide of Bi is typically within about 10% of the measured edge of absorption."]}, "run_times": {"this_property": ["r²SCAN DFPT Γ-point phonons, permittivity and Born charges with their ground state (19 atoms, 4×4×4 k-mesh, further k-points of its own for the field's response): 64 s on 16 vCPUs (AMD EPYC).", "r²SCAN DFPT Γ-point phonons with their ground state (19 atoms, 176 k-points): 2.1 min on 16 vCPUs (AMD EPYC).", "Together these used 50 vCPU-minutes."]}}